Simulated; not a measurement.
{"formula": "Nb6VNi", "space_group": "I4/mmm", "property": "Bader charges", "method": {"name": "r²SCAN, with Bader's analysis of the density", "program": "our DFT code", "known_error": "In our tests on over 100 crystals, our DFT code's and VASP's mean charges of an element differed by 0.01 e in the median, and by about 0.3 e at most, in perchlorates, where our DFT code's match a calculation with all the electrons."}, "notes": ["Sites are numbered by element in the order of the structure's list, and are given only where an element's atoms differ by 0.05 e or more.", "A Bader charge is not an oxidation state: in a salt it's usually smaller, and in an alloy it also counts how the atoms share the space.", "Our own script averages the atoms' charges, and gives any maximum of the density on a bond between two like atoms of a non-metal or metalloid to those atoms.", "Electrons between the atoms, as in an electride, count as an atom's unless the density has a maximum there.", "The remaining notes are on the crystal's structure and ground state.", "r²SCAN can give a metal moments that are too large, or that the real one lacks, and can choose the wrong order."], "values": {"mean_charges_e": {"Nb": 0.14, "V": 0.18, "Ni": -1.03}, "charges_of_unlike_sites_e": {"Nb1": -0.02, "Nb2": 0.22}, "mean_basin_volumes_Å3": {"Nb": 17.2, "V": 13.5, "Ni": 16.2}}, "structure": {"cell": {"a": 4.569, "c": 12.72}, "sites": [["Nb", "4e", 0, 0, 0.2452], ["Nb", "8g", 0, 0.5, 0.1199], ["V", "2a", 0, 0, 0], ["Ni", "2b", 0, 0, 0.5]], "relaxed_in": "r²SCAN", "starting_structure": "a calculated one from the Alexandria database"}, "ground_state": {"method": "r²SCAN", "program": "our DFT code", "energy_above_hull_meV_per_atom": 100, "magnetic_order": "antiferromagnetic"}, "run_times": {"this_property": ["Our DFT code, r²SCAN single point with Bader charges (16 atoms, 400 k-points, spin-polarised): 61 s on 16 vCPUs (AMD EPYC)."]}}